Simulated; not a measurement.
{"formula": "Sr3MgGe2O8", "space_group": "P-3m1", "property": "spin–orbit splittings at the band edges", "method": {"name": "r²SCAN with spin–orbit coupling", "program": "dft", "known_error": "In our tests on 11 semiconductors with no atom heavier than tellurium, r²SCAN's split-off energies were typically 5% under the measured ones (in Carrier and Wei, arXiv:cond-mat/0403409), while its gaps are usually too narrow, and its spin splittings have had only one test against measurement (Sakano et al., arXiv:1205.3005)."}, "notes": ["The bands, and so the gap, were made self-consistent with spin–orbit coupling, with no atom moved.", "The crystal has an inversion, which with time reversal keeps every level twofold, so no band's spins are split.", "The remaining notes are on the crystal's structure and ground state.", "The gap in r²SCAN is typically 20 to 30% too narrow, by our tests."], "caution": "The crystal's structure or ground state is in some doubt; see the notes after the results.", "structure": {"cell": {"a": 5.572, "c": 7.047}, "sites": [["Sr", "1a", 0, 0, 0], ["Sr", "2d", "1/3", "2/3", 0.354], ["Mg", "1b", 0, 0, 0.5], ["Ge", "2d", "1/3", "2/3", 0.7865], ["O", "2d", "1/3", "2/3", 0.0288], ["O", "6i", 0.1674, 0.8326, 0.6825]], "relaxed_in": "r²SCAN", "starting_structure": "a calculated one from the Alexandria database"}, "values": {"r²SCAN_gap_without_the_coupling_eV": 4.65, "r²SCAN_gap_with_the_coupling_eV": 4.65, "valence_top_at": "Γ", "conduction_bottom_at": "Γ", "valence_spin_splitting_meV": 0, "valence_spin_splitting_coefficient_α_eV_Å": 0, "conduction_spin_splitting_meV": 0, "conduction_spin_splitting_coefficient_α_eV_Å": 0}, "ground_state": {"method": "r²SCAN", "program": "dft", "energy_above_hull_meV_per_atom": 19, "magnetic_order": "none"}, "notes_on_the_results": {"notes": ["Without the coupling, neither edge is a threefold level that lies clear of the other bands, so no split-off energy is given.", "The remaining notes are on the crystal's structure and ground state.", "Another structure of this formula, one built by analogy with a form of Sr₃MgSi₂O₈, in space group C2/c, lies 19 meV per atom below the crystal."]}, "run_times": {"this_property": ["r²SCAN+SOC single point with band energies (14 atoms, 4×4×4 k-mesh, with a search for the band edges over many further k-points): 11 s on 16 vCPUs (AMD EPYC)."]}}